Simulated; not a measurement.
{"formula": "AgTaF6", "space_group": "P-31c", "property": "band gap under pressure", "method": {"name": "r²SCAN, from cells of slightly less and more volume with the shape and atoms relaxed, at 0 K", "program": "dft", "known_error": "In our tests of r²SCAN on nine mostly stiff crystals without moments, the gap's dE/d ln V was on average 1.0 eV from the measured one and its dE/dP 7 meV per GPa, though a soft crystal's error per GPa can be many times that."}, "notes": ["The slopes leave out spin–orbit coupling, which can change them.", "The remaining notes are on the crystal's structure and ground state.", "r²SCAN puts Cu's and Ag's filled d levels too high, so such a compound's gap is typically 1 to 2 eV too narrow, and can close.", "With spin–orbit coupling a gap in r²SCAN is usually too narrow, so it needn't be nearer the real one than the gap without."], "values": {"gap_slope_with_pressure_meV_per_GPa": -115, "gap_slope_with_log_volume_eV": 1.06, "least_direct_gap_slope_with_log_volume_eV": 1.01, "hydrostatic_bulk_modulus_GPa": 9.2}, "structure": {"cell": {"a": 5.284, "c": 10.812}, "sites": [["Ag", "2c", "1/3", "2/3", 0.25], ["Ta", "2b", 0, 0, 0], ["F", "12i", 0.0047, 0.2957, 0.103]], "relaxed_in": "r²SCAN", "starting_structure": "a calculated one from the Alexandria database"}, "ground_state": {"method": "r²SCAN", "program": "dft", "energy_above_hull_meV_per_atom": 6, "band_gap_eV": 3.87, "band_gap_with_spin_orbit_eV": 3.69, "magnetic_order": "none"}, "notes_on_the_results": {"notes": ["With 2% less and more volume (steps of 0.02 in ln V), and the shape and atoms relaxed, the pressure changes by +0.22 and −0.15 GPa, which is a bulk modulus of 9.2 GPa. Each 1% of volume changes a by 0.53% and c by −0.06%.", "The r²SCAN gap changes by −22 meV when squeezed and by +20 meV when stretched, so dE/d ln V is 1.06 eV and dE/dP is −115.3 meV per GPa.", "The least direct gap changes by −21 meV when squeezed and by +19 meV when stretched, so its dE/d ln V is 1.01 eV and its dE/dP is −109.8 meV per GPa.", "The remaining notes are on the crystal's structure and ground state.", "The crystal lies 6 meV per atom above another structure of this formula, a measured one (COD 1509333) in space group P4_2/mcm."]}, "run_times": {"this_property": ["r²SCAN relaxation in a fixed cell, 7 runs (16 atoms, 196 k-points): from 6 s (1 step) to 15 s (4 steps) on 16 vCPUs (AMD EPYC), summing to 69 s.", "r²SCAN single point with band energies, 3 runs (16 atoms, 48 k-points, bands at 33 k-points): 12 to 13 s each on 4 vCPUs (AMD EPYC), summing to 38 s.", "Together these used 21 vCPU-minutes."]}}